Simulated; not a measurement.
{"formula": "Cu4ZrS4", "space_group": "I-42m", "property": "Pockels effect", "method": {"name": "r²SCAN perturbation theory for χ⁽²⁾, the Raman tensors, the Born charges and the vibrations at Γ, in a clamped cell at 0 K and at low optical frequency", "program": "The DFT code, with our own scripts for combining those by Veithen, Gonze and Ghosez's formula", "known_error": "In our tests on ten bulk crystals with gaps over 1.5 eV in r²SCAN, a main entry was typically 16% from the measured one and 0.6 to 1.3 times it, but three or four times off against films of AlN and GaN, and other entries were rougher."}, "notes": ["r is in Voigt's notation, with x, y and z along a, b and c. Symmetry gives the entries that aren't listed, and all change sign in the inverted crystal.", "Each largest value is over all polarisations of the light and directions of the field. The field's sense, which isn't given, is the one that makes r positive, and its parts' signs follow that.", "A field E changes the refractive index n by −n³rE/2.", "Copper's filled 3d levels lie too high in r²SCAN, which often makes the gap far too narrow, so the electrons' response may be several times too large.", "The remaining notes are on the crystal's structure and ground state.", "r²SCAN puts Cu's and Ag's filled d levels too high, so such a compound's gap is typically 0.6 to 1.1 eV too narrow, and can close."], "structure": {"cell": {"a": 5.545, "c": 10.742}, "sites": [["Cu", "4c", 0, 0.5, 0], ["Cu", "4e", 0, 0, 0.2608], ["Zr", "2a", 0, 0, 0], ["S", "8i", 0.2486, 0.2486, 0.3719]], "relaxed_in": "r²SCAN", "starting_structure": "a calculated one, made by putting other elements into a structure from the Materials Project or the Crystallography Open Database and relaxing it with the learned potential PET-OMat"}, "values": {"largest_r_pm_per_V": 4.04, "largest_n3r_pm_per_V": 93.0, "largest_n3r_over_the_permittivity_along_the_field_pm_per_V": 9.58, "of_the_largest_r": {"light_polarised": "at θ = 53° from z and φ = 45° from x", "field": "at θ = 58° from z and φ = 45° from x", "electrons_part_pm_per_V": 4.82, "ions_part_pm_per_V": -0.78, "clamped_permittivity_along_the_field": 9.73, "vibrations_that_give_most": [{"frequency_cm-1": 166, "part_pm_per_V": -0.3, "kinetic_energy": "48% on Cu, 38% on S and 14% on Zr"}, {"frequency_cm-1": 189, "part_pm_per_V": -0.23, "kinetic_energy": "75% on S and 25% on Cu"}, {"frequency_cm-1": 424, "part_pm_per_V": -0.21, "kinetic_energy": "75% on S and 22% on Zr"}]}, "r_pm_per_V": {"r41": 3.56, "r63": 3.35}, "electrons_parts_pm_per_V": {"r41": 4.22, "r63": 4.08}, "ions_parts_pm_per_V": {"r41": -0.65, "r63": -0.73}, "refractive_indices_for_light_polarised": {"across c": 2.862, "along c": 2.815}}, "ground_state": {"method": "r²SCAN", "program": "dft", "energy_above_hull_meV_per_atom": 59, "magnetic_order": "none"}, "notes_on_the_results": {"notes": ["The electrons' response keeps r²SCAN's own gap, which is about 1.9 eV on its k-mesh, though a mesh can miss the band edges. The cell is clamped, as above its acoustic resonances, so the part that a piezoelectric strain adds is left out.", "The product n³r is largest for about the same light and field as r.", "The ratio of n³r to the clamped permittivity along the field is largest for about the same light and field as r."]}, "run_times": {"this_property": ["r²SCAN DFPT Raman tensors and χ⁽²⁾ with their ground state (9 atoms, 4×4×4 k-mesh, 7×7×7 k-mesh for the density and further k-points of its own for the field's response): 2.6 min on 16 vCPUs (Intel Xeon).", "r²SCAN DFPT Γ-point phonons, permittivity and Born charges with their ground state (9 atoms, 5×5×5 k-mesh, further k-points of its own for the field's response): 61 s on 16 vCPUs (Intel Xeon).", "Together these used 57 vCPU-minutes."]}}